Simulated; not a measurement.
{"formula": "V6Sn2C", "space_group": "P-62m", "property": "magnetocrystalline anisotropy and orbital moments", "method": {"name": "r²SCAN with spin–orbit coupling, in the projected form, by second variation, summed by tetrahedra, without the spins' canting", "program": "dft", "known_error": "On 20 ferromagnetic metals in our tests, given their measured structures and orders, it had the measured easy direction for 16 and the anisotropy constant within a factor of two for 10, but another order can reverse its sign. r²SCAN has no unique form for spins that can tilt. On 60 random magnets with small cells, in the DFT code but with smearing, older PAW data and coarser k-meshes, the spin–orbit part in its multicollinear form, which we trust less, differed from the projected form's by a median of 21%, and had the other sign for 6."}, "notes": ["In the calculated order, spins are opposed in all of the V1–V2 pairs at 2.57 Å and in none of the V1–V1 pairs at 2.71 Å. An element's sites are numbered as they come in the structure. The real crystal's pattern can be another.", "The anisotropy is for 0 K, and includes the dipolar energy. We haven't tested the orbital moments against measurements.", "The remaining notes are on the crystal's structure and ground state.", "r²SCAN can give a metal moments that are too large, or that the real one lacks, and can choose the wrong order."], "structure": {"cell": {"a": 6.972, "c": 3.093}, "sites": [["V", "3f", 0.224, 0, 0], ["V", "3g", 0.6671, 0, 0.5], ["Sn", "2c", "1/3", "2/3", 0], ["C", "1b", 0, 0, 0.5]], "relaxed_in": "r²SCAN", "starting_structure": "a calculated one from the Alexandria database"}, "values": {"anisotropy_constant_MJ_per_m3": 0.2, "anisotropy_energy_meV_per_magnetic_atom": 0.028, "easy_axis": "a", "hard_axis": "[120]", "direction_is_clear_of_the_k_point_error": true, "orbital_moments_μB": {"spins along a": {"V1": -0.016, "V2": -0.02}, "spins along c": {"V1": -0.015, "V2": -0.018}}}, "ground_state": {"method": "r²SCAN", "program": "dft", "energy_above_hull_meV_per_atom": 105, "magnetic_order": "antiferromagnetic"}, "notes_on_the_results": {"notes": ["Spin–orbit coupling is added to the collinear state by second variation. In r²SCAN the spin moments within atomic spheres are V1 ±0.89 and ±0.81; V2 ±1.11; C ±0.03 μB.", "The easiest direction is a. Spins along c cost 0.0277 meV per magnetic atom more, and along [120], the hardest, 0.0397. The barrier between the first two is K = 0.205 MJ/m³, to within about 0.019 from the k-points and how they are summed. The order has less symmetry than the crystal, and this is for the domain whose spins are reversed by the shortest step along [110] and kept by that along a.", "In meV per magnetic atom, the energy along c less that along a is made of +0.0266 from spin–orbit coupling in second variation with smearing, +0.0047 from removing the smearing and −0.0035 from the dipolar fields between the atoms (without a sample's shape). Half the change in each element's spin–orbit energy is V +0.0078, Sn +0.0183, C +0.0000. That splits what two elements cause together equally between them, and would add up to the first part if second order were exact.", "Orbital moments are means over a site's atoms, projected on orthogonalised (Löwdin) atomic orbitals, in second variation, and positive where parallel to the atom's spin.", "The dipolar part is summed over the spin density of the run without spin–orbit coupling. It leaves out each atom's field on itself, taking an atom to be all the points that lie nearest to it. With touching spheres as the atoms, it would be −0.0030 meV per magnetic atom, in place of −0.0035.", "In its projected form, r²SCAN sees the spin density only along the direction that is being tested, so a tilt of the spins away from that direction has no exchange field. Symmetry lets the spins cant when they lie along some of these directions. The projected form leaves out the energy of that canting, which can exceed the whole anisotropy, and reverse its sign.", "The finest k-mesh has 1,152 points. The directions' energies are summed on it by tetrahedra, which have no smearing but converge more slowly with the k-mesh. The density, the spin and orbital moments and the elements' shares have a Gaussian smearing of 0.1 eV. The PAW data and the cutoff, of 429 eV, are the defaults of the DFT code."]}, "run_times": {"this_property": ["r²SCAN single point (18 atoms, 144 k-points, spin-polarised): 35 s on 8 vCPUs (Intel Xeon).", "NumPy and SciPy, dipolar sum over the spin density: 9 s on 8 vCPUs (Intel Xeon).", "r²SCAN single point with force-theorem magnetic anisotropy, continued from the converged state (18 atoms, 144 k-points, 1,152-point k-mesh for the non-self-consistent bands, spin-polarised): 19 min on 8 vCPUs (Intel Xeon).", "Together these used 2.7 vCPU-hours."]}}